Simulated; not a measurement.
{"formula": "Nb6Mo2Ga", "space_group": "P-3m1", "property": "plasma frequency and Fermi velocity", "method": {"name": "r²SCAN", "program": "The DFT code and BoltzTraP2 26.3.1", "known_error": "In our tests on 28 metals, its plasma frequencies missed the measured ones by 13% in the median and were mostly too high, most of all in the magnets Fe and FeSn, at 1.7 and 2.6 times the measured."}, "notes": ["BoltzTraP2 interpolated the bands from 429 irreducible k-points. The sums over the Fermi surface are at 300 K, without spin–orbit coupling. The plasma frequency is Drude's, unscreened. All electrons are taken to have one mean free path λ, which isn't calculated. Correlations that make electrons heavier are left out."], "values": {"plasma_frequency_eV": 3.54, "rms_fermi_velocity_1e5_m_per_s": 3.71, "resistivity_times_mean_free_path_1e-16_ohm_m2": 15.8, "lowest_plasma_frequency_eV": 3.46, "highest_plasma_frequency_eV": 3.7, "resistivity_times_mean_free_path_along_best_axis_1e-16_ohm_m2": 14.9, "resistivity_times_mean_free_path_along_worst_axis_1e-16_ohm_m2": 16.2}, "structure": {"cell": {"a": 4.565, "c": 8.526}, "sites": [["Nb", "2c", 0, 0, 0.3253], ["Nb", "2d", "1/3", "2/3", 0.1154], ["Nb", "2d", "1/3", "2/3", 0.4496], ["Mo", "2d", "1/3", "2/3", 0.7882], ["Ga", "1a", 0, 0, 0]], "relaxed_in": "r²SCAN", "starting_structure": "a calculated one from the Alexandria database"}, "ground_state": {"method": "r²SCAN", "program": "dft", "energy_above_hull_meV_per_atom": 61, "magnetic_order": "none"}, "notes_on_the_results": {"notes": ["The plasma frequency is 3.46 eV in the ab plane and 3.70 along c, with a root mean square of 3.54. On their own k-mesh, these sums have 0.59 states per eV and atom at the Fermi level.", "The resistivity times λ is 16.2 × 10⁻¹⁶ Ω m² in the ab plane and 14.9 along c, with a harmonic mean of 15.8."]}, "run_times": {"this_property": ["r²SCAN single point with band energies (9 atoms, 375 k-points, bands at 69 k-points): 15 s on 4 vCPUs (AMD EPYC).", "r²SCAN single point with band energies, 4 runs (9 atoms, 375 k-points): from 10 s (bands at 192 k-points) to 14 s (bands at 320 k-points) on 16 vCPUs (AMD EPYC), summing to 48 s.", "BoltzTraP2, band interpolation and Boltzmann transport, 3 runs (9 atoms, 8 bands): from 4 s (192 irreducible k-points) to 5 s (429 irreducible k-points) on 4 vCPUs (Intel Xeon), summing to 14 s.", "Together these used 15 vCPU-minutes."]}}